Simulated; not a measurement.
{"formula": "Er2NiAs2", "space_group": "P6_3/mmc", "property": "surface energy and work function", "of": {"face": "(0 0 0 1)", "terminations": ["NiAs, with Er at 1.86 Å beneath it as cut", "Er, with As at 1.65 Å beneath it as cut"]}, "method": {"name": "r²SCAN on a slab", "program": "our DFT code", "known_error": "In our r²SCAN tests, work functions were 0.2 eV too low on average and up to 0.7 (37 faces of 16 crystals), and five elements' mean surface energies within 21% of measurement; compounds' are untested."}, "notes": ["The slab has no spin, so any moment that Ni would take up at the face is left out.", "The surface stress is rough: in our test on one face of a metal, it went from 0.8 to 1.9 N/m with the mesh and the thickness.", "The cut breaks 21.1 Er–As (2.99 Å) and 21.1 Er–Ni (2.99 Å) bonds per nm², for the two new faces together.", "The slab's two sides differ, so its energy and stress are their means, and any pair of numbers is in the order of the terminations.", "The slab is bare and stoichiometric. A learned potential (PET-OMat) chose its cut and starting positions, from which r²SCAN relaxed it, with its middle held. A reconstruction may have been missed, and no other thickness was tried.", "The remaining notes are on the crystal's structure and ground state.", "Er is calculated as trivalent, with its 4f electrons held in the core, so their moment and levels are left out. Its PAW file is pslibrary's, regenerated with an added f projector that was set by agreement with VASP."], "caution": "Some of these results are doubtful; see the notes after them.", "values": {"mean_surface_energy_J_per_m2": 2.04, "work_function_eV": [5.31, 3.99], "mean_tensile_surface_stress_averaged_over_directions_N_per_m": 2.1, "outer_atoms_move_out_from_slab_middle_A": [{"Ni": 0.08, "As": 0.01}, {"Er": -0.08}]}, "structure": {"cell": {"a": 4.049, "c": 14.034}, "sites": [["Er", "4f", "1/3", "2/3", 0.6175], ["Ni", "2b", 0, 0, 0.25], ["As", "2a", 0, 0, 0], ["As", "2c", "1/3", "2/3", 0.25]], "relaxed_in": "r²SCAN", "starting_structure": "a calculated one from the Materials Project", "slab": {"atoms": 10, "thickness_A": 14.0, "surface_cell": {"a": 4.05, "b": 4.05, "gamma": 120.0}}}, "ground_state": {"method": "r²SCAN", "program": "our DFT code", "energy_above_hull_meV_per_atom": 27, "magnetic_order_without_4f_moments": "none"}, "notes_on_the_results": {"notes": ["Another cut of this face, which the learned potential puts about as low or lower, wasn't calculated to the end or failed a check."]}, "run_times": {"this_property": ["The learned potential PET-OMat, first guess at the structure, which DFT may not use (10 atoms): 10 s on 4 vCPUs (AMD EPYC).", "The learned potential PET-OMat, screening and relaxations of candidate slabs, 3 runs (at most 112 atoms): from 37 s (1 face) to 4.7 min (14 faces) on 16 vCPUs, summing to 7.2 min.", "Our DFT code, r²SCAN relaxation in a fixed cell, 4 runs (cell with vacuum): from 20 s (10 atoms, 81 k-points, 4 steps) to 5.6 min (60 atoms, 15 k-points, 6 steps) on 16 vCPUs (Intel Xeon), summing to 9.8 min.", "Our DFT code, r²SCAN single point, 5 runs: from 26 s (20 atoms, 112 k-points, cell with vacuum) to 3.8 min (60 atoms, 28 k-points, cell with vacuum) on 16 vCPUs, summing to 9.6 min.", "Our DFT code, r²SCAN single point, 3 runs (10 atoms): from 33 s (980 k-points) to 4.1 min (1,134 k-points) on 4 vCPUs (Intel Xeon), summing to 5.7 min.", "Together these used 7.5 vCPU-hours.", "These runs were for 4 cuts of its faces together."]}}